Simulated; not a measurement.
{"formula": "AgC3O5N5", "space_group": "P2_1/c", "property": "point defect", "of": {"defect": "N vacancy", "site_is_one_of": [["N", "4e", 0.1456, 0.6885, 0.2831], ["N", "4e", 0.1771, -0.008, 0.9428], ["N", "4e", 0.3056, 0.1994, 0.2656], ["N", "4e", 0.4714, 0.5977, 0.5139], ["N", "4e", 0.4882, 0.6112, 0.1387]]}, "method": {"name": "r²SCAN supercell at one k-point, searched from several starting structures in PBEsol, corrected for its size, and set against HSE06's band edges", "program": "VASP 6.6.1, with our DFT code for the band edges and the permittivity, and pydefect 0.10.1 for the correction", "known_error": "Seven anion vacancies' levels were 0.6 eV from measured ones on average; formation energies were 0.5 eV off for Schottky and Frenkel pairs, nearly all in halides, and a like calculation of neutral oxygen vacancies was 0.8 eV off."}, "notes": ["Only the nearest neighbours are listed, so longer bonds may be left out.", "The remaining notes are on the crystal's structure and ground state.", "r²SCAN puts Cu's and Ag's filled d levels too high, so such a compound's gap is typically 0.8 to 1.5 eV too narrow, and can close."], "caution": "Some of these results are doubtful; see the notes after them.", "values": {"stable_charges": null, "transition_levels": null, "formation_energy_with_fermi_level_at_valence_band_top_eV": null, "formation_energy_with_fermi_level_in_mid_gap_eV": null}, "structure": {"cell": {"a": 10.09, "b": 5.091, "c": 14.322, "beta": 103.53}, "sites": [["Ag", "4e", 0.1285, 0.1582, 0.1314], ["C", "4e", 0.2149, 0.5266, 0.3564], ["C", "4e", 0.3201, 0.1505, 0.8413], ["C", "4e", 0.4531, 0.2052, 0.9017], ["O", "4e", 0.0546, 0.66, 0.7954], ["O", "4e", 0.0969, 0.6635, 0.4681], ["O", "4e", 0.1786, 0.6768, 0.2042], ["O", "4e", 0.2292, 0.1791, 0.9966], ["O", "4e", 0.4241, 0.0526, 0.2781], ["N", "4e", 0.1456, 0.6885, 0.2831], ["N", "4e", 0.1771, -0.008, 0.9428], ["N", "4e", 0.3056, 0.1994, 0.2656], ["N", "4e", 0.4714, 0.5977, 0.5139], ["N", "4e", 0.4882, 0.6112, 0.1387]], "relaxed_in": "r²SCAN", "starting_structure": "a measured one from the Crystallography Open Database"}, "ground_state": {"method": "r²SCAN", "program": "our DFT code", "energy_above_hull_meV_per_atom": 906, "magnetic_order": "none"}, "notes_on_the_results": {"notes": ["Charges from +3 to −1 were calculated, in a supercell of 112 atoms whose images lie 10.2 Å apart. There, at one mean-value k-point, away from Γ, VASP relaxed 16 defect structures with PBEsol, and then, with r²SCAN, the best at each charge that the defect held. A relaxation stops, often at its first step in the second functional, once it is predicted to gain under 4 meV more in the first or 8 meV in the second, and that gain is counted. One that runs out of steps may have up to 50 meV left. The size correction (after Kumagai and Oba) uses a static permittivity of 4.0 to 5.4 by axis. Of the five sites that N has, only three were calculated.", "The band edges are HSE06's, by our DFT code, 2.7 eV apart. Aligned by the mean electrostatic potential, HSE06's valence-band top lies 0.76 eV below r²SCAN's, and its conduction-band bottom 0.48 eV above r²SCAN's, whose gap is 1.46 eV with the supercell's settings. Unless it is said below, a deep level stays put while those edges move, so its depth changes by that edge's shift.", "The defect's levels aren't settled, since at a charge of −1 a run didn't finish or didn't settle.", "The study goes on without counting those runs of the defect, so none of the numbers below is settled. As the Fermi level rises through the gap, the defect's charge goes from +1 to 0, then −1. (+1/0) lies 0.75 eV above the valence-band top and 1.94 eV below the conduction-band bottom. (0/−1) lies 2.52 eV above the valence-band top and 0.17 eV below the conduction-band bottom. A missing state could only deepen the donor level.", "At a charge of +1, one O atom nearby moves 1.1 Å towards the site, and then has 1 C at 1.35 Å and 1 N at 1.55 Å, while 2 other O atoms move 0.6 Å. At a charge of 0, with one unpaired electron and 68% of the atoms' spin on one N and one C, one O atom nearby moves 1.0 Å towards the site, and then has 1 C at 1.39 Å and 1 N at 1.52 Å. At a charge of −1, one O atom nearby moves 1.0 Å towards the site, and then has 1 C at 1.38 Å and 1 N at 1.52 Å.", "Formation energy, not settled: 1.34 eV with the Fermi level in mid-gap (0.59 eV at the valence-band top and 1.17 eV at the conduction-band bottom), with a chemical potential, counted from the element at 0 K, of 0.00 eV for N. By these energies the crystal can't form from N₂ and O₂ at 1000 K and 1 bar (−1.03 eV for N and −1.10 eV for O), so, of the growths that its competing phases allow, the one that needs the least of those gases is taken, whether or not it is the best. These energies put the crystal 900 meV per atom above its competing phases of other formulas, so it is taken as level with them, which narrows the chemical potentials' range or fixes them.", "At a charge of +1 the defect can capture an electron from the conduction-band bottom, which frees 1.94 eV. Its luminescence isn't settled, since its levels aren't, so these numbers are only for information. The atoms then move, by 2.9 amu^½ Å in mass-weighted distance, and give 0.44 eV to phonons, so the emission peaks at 1.50 eV. Of that relaxation, 0.13 eV is the correction for the cell's size, mostly for the ions' polarisation beyond it. The motion and its forces are only those within the cell. By the forces that set off that motion, the phonons' mean energy is 106 meV, and so the Huang–Rhys factor is 4.2. That makes the band 0.51 eV wide at half its height in the cold, and 0.52 eV at 300 K. The two states' parabolas cross 1.3 eV up, which is the classical barrier to capture without light. Any error in HSE06's gap passes into these energies.", "At a charge of −1 at least one starting structure didn't settle, or rearranged the whole cell, and is left out. It didn't settle on every site, so a lower one may have been missed. (0/−1) lies inside r²SCAN's own conduction band, and is in the gap only if it really stays put while that edge moves to HSE06's."]}, "run_times": {"this_property": ["Our DFT code, r²SCAN single point (56 atoms, 18 k-points): 10 s on 16 vCPUs (AMD EPYC).", "Our DFT code, HSE06 single point with band energies (56 atoms, 18 k-points, bands at 4 k-points): 7.4 min on 32 vCPUs (AMD EPYC).", "Our DFT code, r²SCAN single point with band energies (56 atoms, 30 k-points, bands at 4 k-points): 18 s on 16 vCPUs (AMD EPYC).", "Our DFT code, r²SCAN DFPT Γ-point phonons, permittivity and Born charges with their ground state (56 atoms, 36 k-points, further k-points of its own for the field's response): 6.7 min on 16 vCPUs (AMD EPYC).", "pydefect, finite-size charge corrections, 12 runs: 2 to 3 s each on 4 vCPUs, summing to 34 s.", "Its runs, timed or not, include those on the perfect crystal, and any on an element, but not those behind its hull of competing phases."]}}